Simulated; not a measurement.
{"material": "Sr₀.₅Pb₀.₅ZrO₃/PbHfO₃ on Ba₀.₅Ca₀.₅SnO₃(001)", "family": "junctions of perovskite oxides", "design": {"substrate": "Ba0.5Ca0.5SnO3", "face": "001", "first": "Sr0.5Pb0.5ZrO3", "second": "PbHfO3"}, "junction": "Sr₀.₅Pb₀.₅ZrO₃/PbHfO₃ on Ba₀.₅Ca₀.₅SnO₃(001)", "structure": "perovskite", "substrate": "Ba₀.₅Ca₀.₅SnO₃", "face": "(001)", "method": {"program": "dft", "version": "0.2.0 for most permittivities and relaxations of superlattices", "settings": "PAW at 520 eV. Each layer is relaxed in r²SCAN as a strained bulk crystal. Its band edges are those of a dielectric-dependent hybrid, which is PBE0 with its share of exact exchange set once to the inverse of the layer's electronic permittivity in r²SCAN. r²SCAN adds the shifts from a finer k-mesh and from spin–orbit coupling. The potentials at the atoms of an r²SCAN superlattice line up the two layers, whose middles are held while the interfaces relax, and the barriers are the mean of its two interfaces'."}, "check_against_measurements": {"summary": "The barrier for holes was compared with five measured junctions (Schafranek et al., 2011; Treske et al., 2015; Baniecki et al., 2017; Kim et al., 2019; Hoffmann et al., 2026), which are too few for a verdict. Two of the five are photoemission values that their authors think 0.3 and 0.4 eV too small, and two more junctions were left out since laboratories disagree. Its mean error was 0.58 eV in a value, more than the measured values' mean size of 0.34 eV, and 0.43 eV in a change between two junctions, which beats predicting no change (0.73 eV) only through one of the five. Two barriers calculated as 1.1 eV were measured as 0.16 and 0.30 eV, and one calculated as −0.54 eV as 0.15 eV. HSE06, which hadn't been chosen beforehand, did better on the same five, with 0.37 eV in a value and 0.16 eV in a change. The barrier for electrons did worse than predicting no change, with a mean error of 1.2 eV on six junctions, whose values were derived from valence offsets and gaps, or from tunnelling fits that their authors call underestimates (Kim et al., 2017 and 2019; Cho et al., 2021). Alloys and the gaps are unchecked.", "properties": {"barrier for holes": {"bar": "missed, with too few cases, an error in a change of 0.43 eV, against a bar of 0.35 and 0.73 for predicting no change, and an error in a value of 0.58 eV, against a bar of 0.17", "least_change_taken_as_resolved": "0.75 eV"}}, "failed": {"barrier for electrons": "an error in a change of 0.83 eV, against a bar of 0.13 and 0.27 for predicting no change"}}, "warnings": "An alloy is one small ordered cell, the interfaces are undoped, and the atoms don't vibrate. Whether a layer could be grown, or would relax its strain, separate or take another structure, is untested. Each bulk layer keeps a centre of inversion, so a ferroelectric is calculated unpolarised. The superlattice's free planes can polarise. In five junctions with a titanate, barring their moves in the plane changed the r²SCAN line-up by up to 0.05 eV. Relaxed in the DFT code's r²SCAN, eleven alloys' lattice constants lay from 0.1% below to 0.8% above the interpolated ones, so an alloy's strains can be out by that much. Two B cations in equal amounts are in rock-salt order, whose gap may be far from a random alloy's. The layers share an AO plane at one interface and a BO₂ plane at the other, and the barriers are the mean of the two. Those planes leave no charge even where the cations' valences differ, so any electron gas is left out.", "definitions": "The barrier for electrons is the second layer's conduction edge less the first's, and that for holes is the first's valence edge less the second's. Of the four methods, the last is the result, and the only one that the check against measurements speaks of. The substrate only sets the lattice in the plane. Strain is positive under tension, against a lattice that in an alloy is interpolated linearly between calculated ones.", "barriers_from_the_first_layer_into_the_second_eV": {"r²SCAN": {"electrons": -0.33, "holes": 0.175}, "HSE06": {"electrons": -0.492, "holes": 0.164}, "dielectric-dependent hybrid": {"electrons": -0.541, "holes": 0.052}, "that hybrid with spin–orbit coupling": {"electrons": -0.766, "holes": 0.066}}, "calculated_alignment": "between straddling and staggered, as one barrier is under 0.1 eV", "layers": [{"material": "Sr₀.₅Pb₀.₅ZrO₃", "is_an_ordered_model_of_an_alloy": true, "strains_along_the_cell_vectors_in_the_plane_percent": [-1.92, -1.92], "principal_strains_in_the_plane_percent": [-1.92, -1.92], "strain_along_the_growth_percent": 1.67, "mean_bonds_A": {"Zr–O": 2.092}, "mean_B_O_B_angles_degrees": {"in the plane": 153.8, "across the plane": 160.4}, "electronic_permittivity_r2scan": 5.05, "share_of_exact_exchange": 0.198, "orbitals_of_the_edges_r2scan": {"valence": {"O 2p": 0.75, "Pb 6s": 0.241}, "conduction": {"O 2p": 0.015, "Zr 4d": 0.944, "Pb 6p": 0.035}}, "gap_eV": {"r²SCAN": 3.251, "HSE06": 3.986, "dielectric-dependent hybrid": 4.3, "that hybrid with spin–orbit coupling": 4.145}, "structure_before_relaxing_A": {"symbols": ["O", "O", "O", "O", "O", "O", "O", "O", "O", "O", "O", "O", "Zr", "Zr", "Zr", "Zr", "Sr", "Pb", "Sr", "Pb"], "cell": [[5.717, 0.0, 0.0], [0.0, 5.717, 0.0], [0.0, 0.0, 8.339515]], "positions": [[1.286325, 1.572175, -0.208499], [4.144825, 1.286325, 0.208499], [1.572175, 4.430675, -0.208499], [4.430675, 4.144825, 0.208499], [0.285834, 0.0, 2.084879], [2.572666, 2.8585, 2.084879], [1.286325, 1.572175, 4.378257], [4.144825, 1.286325, 3.961258], [1.572175, 4.430675, 4.378257], [4.430675, 4.144825, 3.961258], [-0.285834, 0.0, 6.254637], [3.144334, 2.8585, 6.254637], [0.0, 0.0, 0.0], [2.8585, 2.8585, 0.0], [0.0, 0.0, 4.169758], [2.8585, 2.8585, 4.169758], [2.8585, 0.0, 2.084879], [0.0, 2.8585, 2.084879], [2.8585, 0.0, 6.254637], [0.0, 2.8585, 6.254637]]}, "structure_after_relaxing_A": {"symbols": ["O", "O", "O", "O", "O", "O", "O", "O", "O", "O", "O", "O", "Zr", "Zr", "Zr", "Zr", "Sr", "Pb", "Sr", "Pb"], "cell": [[5.717, 0.0, 0.0], [0.0, 5.717, 0.0], [0.0, 0.0, 8.380989]], "positions": [[1.182448, 1.677516, 8.058947], [3.994115, 1.138475, 0.213973], [1.722885, 4.578525, 8.167016], [4.534552, 4.039484, 0.322042], [0.349209, 0.092609, 2.095247], [2.497276, 2.896674, 2.095247], [1.182448, 1.677516, 4.512537], [3.994115, 1.138475, 3.976522], [1.722885, 4.578525, 4.404467], [4.534552, 4.039484, 3.868452], [5.367791, -0.092609, 6.285742], [3.219724, 2.820326, 6.285742], [0.0, 0.0, -0.0], [2.8585, 2.8585, 0.0], [0.0, 0.0, 4.190494], [2.8585, 2.8585, 4.190494], [2.886946, -0.148769, 2.095247], [0.008676, 2.751344, 2.095247], [2.830054, 0.148769, 6.285742], [-0.008676, 2.965656, 6.285742]]}}, {"material": "PbHfO₃", "is_an_ordered_model_of_an_alloy": false, "strains_along_the_cell_vectors_in_the_plane_percent": [-1.67, -1.67], "principal_strains_in_the_plane_percent": [-1.67, -1.67], "strain_along_the_growth_percent": 1.47, "mean_bonds_A": {"Hf–O": 2.08}, "mean_B_O_B_angles_degrees": {"in the plane": 156.6, "across the plane": 162.3}, "electronic_permittivity_r2scan": 5.79, "share_of_exact_exchange": 0.173, "orbitals_of_the_edges_r2scan": {"valence": {"O 2p": 0.756, "Pb 6s": 0.236}, "conduction": {"O 2s": 0.151, "O 2p": 0.083, "Hf 5s": 0.01, "Hf 6s": 0.006, "Hf 5d": 0.049, "Pb 6p": 0.698}}, "gap_eV": {"r²SCAN": 3.095, "HSE06": 3.657, "dielectric-dependent hybrid": 3.811, "that hybrid with spin–orbit coupling": 3.445}, "structure_before_relaxing_A": {"symbols": ["O", "O", "O", "O", "O", "O", "O", "O", "O", "O", "O", "O", "Hf", "Hf", "Hf", "Hf", "Pb", "Pb", "Pb", "Pb"], "cell": [[5.717, 0.0, 0.0], [0.0, 5.717, 0.0], [0.0, 0.0, 8.30542]], "positions": [[1.286325, 1.572175, -0.207641], [4.144825, 1.286325, 0.207641], [1.572175, 4.430675, -0.207641], [4.430675, 4.144825, 0.207641], [0.285842, 0.0, 2.076355], [2.572658, 2.8585, 2.076355], [1.286325, 1.572175, 4.360351], [4.144825, 1.286325, 3.945068], [1.572175, 4.430675, 4.360351], [4.430675, 4.144825, 3.945068], [-0.285842, 0.0, 6.229065], [3.144342, 2.8585, 6.229065], [0.0, 0.0, 0.0], [2.8585, 2.8585, 0.0], [0.0, 0.0, 4.15271], [2.8585, 2.8585, 4.15271], [2.8585, 0.0, 2.076355], [0.0, 2.8585, 2.076355], [2.8585, 0.0, 6.229065], [0.0, 2.8585, 6.229065]]}, "structure_after_relaxing_A": {"symbols": ["O", "O", "O", "O", "O", "O", "O", "O", "O", "O", "O", "O", "Hf", "Hf", "Hf", "Hf", "Pb", "Pb", "Pb", "Pb"], "cell": [[5.717, 0.0, 0.0], [0.0, 5.717, 0.0], [0.0, 0.0, 8.34278]], "positions": [[1.180578, 1.676673, 8.115191], [4.039078, 1.181827, 0.227589], [1.677922, 4.535173, 8.115191], [4.536422, 4.040327, 0.227589], [0.322056, 0.040211, 2.085695], [2.536444, 2.898711, 2.085695], [1.180578, 1.676673, 4.398979], [4.039078, 1.181827, 3.943801], [1.677922, 4.535173, 4.398979], [4.536422, 4.040327, 3.943801], [5.394944, -0.040211, 6.257085], [3.180556, 2.818289, 6.257085], [0.0, -0.0, 0.0], [2.8585, 2.8585, 0.0], [0.0, -0.0, 4.17139], [2.8585, 2.8585, 4.17139], [2.851196, -0.085718, 2.085695], [0.007304, 2.772782, 2.085695], [2.865804, 0.085718, 6.257085], [-0.007304, 2.944218, 6.257085]]}}], "superlattice": {"thicknesses_A": {"PbHfO₃": 22.9, "Sr₀.₅Pb₀.₅ZrO₃": 27.2}, "atoms_held": [1, 3, 6, 8, 11, 14, 17, 20, 23, 26, 29, 31, 34, 36, 39, 42, 45, 48, 51, 53, 56, 59, 63, 66, 70, 73, 76, 79, 82, 85, 89, 92, 95, 98, 102, 105, 108, 111, 115, 118], "structure_before_relaxing_A": {"symbols": ["O", "O", "O", "O", "O", "O", "O", "O", "O", "O", "O", "O", "O", "O", "O", "O", "O", "O", "O", "O", "O", "O", "O", "O", "O", "O", "O", "O", "O", "O", "O", "O", "O", "Hf", "Hf", "Hf", "Hf", "Hf", "Hf", "Hf", "Hf", "Hf", "Hf", "Hf", "Pb", "Pb", "Pb", "Pb", "Pb", "Pb", "Pb", "Pb", "Pb", "Pb", "Pb", "O", "O", "O", "O", "O", "O", "O", "O", "O", "O", "O", "O", "O", "O", "O", "O", "O", "O", "O", "O", "O", "O", "O", "O", "O", "O", "O", "O", "O", "O", "O", "O", "O", "O", "O", "O", "O", "O", "O", "Zr", "Zr", "Zr", "Zr", "Zr", "Zr", "Zr", "Zr", "Zr", "Zr", "Zr", "Zr", "Zr", "Sr", "Sr", "Sr", "Pb", "Pb", "Pb", "Sr", "Sr", "Sr", "Sr", "Pb", "Pb", "Pb"], "cell": [[5.717, 0.0, 0.0], [0.0, 5.717, 0.0], [0.0, 0.0, 50.180859]], "positions": [[1.180578, 1.676673, 49.95327], [1.180578, 1.676673, 8.115191], [1.180578, 1.676673, 16.457971], [4.039078, 1.181827, 8.570369], [4.039078, 1.181827, 16.913149], [1.677922, 4.535173, 49.95327], [1.677922, 4.535173, 8.115191], [1.677922, 4.535173, 16.457971], [4.536422, 4.040327, 8.570369], [4.536422, 4.040327, 16.913149], [0.322056, 0.040211, 2.085695], [0.322056, 0.040211, 10.428475], [0.322056, 0.040211, 18.771255], [2.536444, 2.898711, 2.085695], [2.536444, 2.898711, 10.428475], [2.536444, 2.898711, 18.771255], [1.180578, 1.676673, 4.398979], [1.180578, 1.676673, 12.741759], [1.180578, 1.676673, 21.084539], [4.039078, 1.181827, 3.943801], [4.039078, 1.181827, 12.286581], [4.039078, 1.181827, 20.629361], [1.677922, 4.535173, 4.398979], [1.677922, 4.535173, 12.741759], [1.677922, 4.535173, 21.084539], [4.536422, 4.040327, 3.943801], [4.536422, 4.040327, 12.286581], [4.536422, 4.040327, 20.629361], [5.394944, 5.676789, 6.257085], [5.394944, 5.676789, 14.599865], [3.180556, 2.818289, 6.257085], [3.180556, 2.818289, 14.599865], [3.180556, 2.818289, 22.942645], [-0.0, -0.0, -0.0], [-0.0, -0.0, 8.34278], [-0.0, -0.0, 16.68556], [2.8585, 2.8585, 8.34278], [2.8585, 2.8585, 16.68556], [-0.0, -0.0, 4.17139], [-0.0, -0.0, 12.51417], [-0.0, -0.0, 20.85695], [2.8585, 2.8585, 4.17139], [2.8585, 2.8585, 12.51417], [2.8585, 2.8585, 20.85695], [2.851196, 5.631282, 2.085695], [2.851196, 5.631282, 10.428475], [2.851196, 5.631282, 18.771255], [0.007304, 2.772782, 2.085695], [0.007304, 2.772782, 10.428475], [0.007304, 2.772782, 18.771255], [2.865804, 0.085718, 6.257085], [2.865804, 0.085718, 14.599865], [5.709696, 2.944218, 6.257085], [5.709696, 2.944218, 14.599865], [5.709696, 2.944218, 22.942645], [1.182448, 1.677516, 24.71585], [1.182448, 1.677516, 33.096839], [1.182448, 1.677516, 41.477828], [3.994115, 1.138475, 25.251865], [3.994115, 1.138475, 33.632854], [3.994115, 1.138475, 42.013843], [3.994115, 1.138475, 0.213973], [1.722885, 4.578525, 24.823919], [1.722885, 4.578525, 33.204908], [1.722885, 4.578525, 41.585897], [4.534552, 4.039484, 25.359934], [4.534552, 4.039484, 33.740923], [4.534552, 4.039484, 42.121912], [4.534552, 4.039484, 0.322042], [0.349209, 0.092609, 27.133139], [0.349209, 0.092609, 35.514128], [0.349209, 0.092609, 43.895117], [2.497276, 2.896674, 27.133139], [2.497276, 2.896674, 35.514128], [2.497276, 2.896674, 43.895117], [1.182448, 1.677516, 29.550429], [1.182448, 1.677516, 37.931418], [1.182448, 1.677516, 46.312407], [3.994115, 1.138475, 29.014414], [3.994115, 1.138475, 37.395403], [3.994115, 1.138475, 45.776392], [1.722885, 4.578525, 29.442359], [1.722885, 4.578525, 37.823348], [1.722885, 4.578525, 46.204337], [4.534552, 4.039484, 28.906344], [4.534552, 4.039484, 37.287333], [4.534552, 4.039484, 45.668322], [5.367791, 5.624391, 22.942645], [5.367791, 5.624391, 31.323634], [5.367791, 5.624391, 39.704623], [5.367791, 5.624391, 48.085612], [3.219724, 2.820326, 31.323634], [3.219724, 2.820326, 39.704623], [3.219724, 2.820326, 48.085612], [-0.0, -0.0, 25.037892], [-0.0, -0.0, 33.418881], [-0.0, -0.0, 41.79987], [2.8585, 2.8585, 25.037892], [2.8585, 2.8585, 33.418881], [2.8585, 2.8585, 41.79987], [2.8585, 2.8585, 0.0], [-0.0, -0.0, 29.228386], [-0.0, -0.0, 37.609375], [-0.0, -0.0, 45.990364], [2.8585, 2.8585, 29.228386], [2.8585, 2.8585, 37.609375], [2.8585, 2.8585, 45.990364], [2.886946, 5.568231, 27.133139], [2.886946, 5.568231, 35.514128], [2.886946, 5.568231, 43.895117], [0.008676, 2.751344, 27.133139], [0.008676, 2.751344, 35.514128], [0.008676, 2.751344, 43.895117], [2.830054, 0.148769, 22.942645], [2.830054, 0.148769, 31.323634], [2.830054, 0.148769, 39.704623], [2.830054, 0.148769, 48.085612], [5.708324, 2.965656, 31.323634], [5.708324, 2.965656, 39.704623], [5.708324, 2.965656, 48.085612]]}, "structure_after_relaxing_A": {"symbols": ["O", "O", "O", "O", "O", "O", "O", "O", "O", "O", "O", "O", "O", "O", "O", "O", "O", "O", "O", "O", "O", "O", "O", "O", "O", "O", "O", "O", "O", "O", "O", "O", "O", "Hf", "Hf", "Hf", "Hf", "Hf", "Hf", "Hf", "Hf", "Hf", "Hf", "Hf", "Pb", "Pb", "Pb", "Pb", "Pb", "Pb", "Pb", "Pb", "Pb", "Pb", "Pb", "O", "O", "O", "O", "O", "O", "O", "O", "O", "O", "O", "O", "O", "O", "O", "O", "O", "O", "O", "O", "O", "O", "O", "O", "O", "O", "O", "O", "O", "O", "O", "O", "O", "O", "O", "O", "O", "O", "O", "Zr", "Zr", "Zr", "Zr", "Zr", "Zr", "Zr", "Zr", "Zr", "Zr", "Zr", "Zr", "Zr", "Sr", "Sr", "Sr", "Pb", "Pb", "Pb", "Sr", "Sr", "Sr", "Sr", "Pb", "Pb", "Pb"], "cell": [[5.717, 0.0, 0.0], [0.0, 5.717, 0.0], [0.0, 0.0, 50.180859]], "positions": [[1.205192, 1.645211, 49.872157], [1.180578, 1.676673, 8.115191], [1.186467, 1.669922, 16.445041], [4.039078, 1.181827, 8.570369], [4.036003, 1.176612, 16.902264], [1.693139, 4.555068, 49.929944], [1.677922, 4.535173, 8.115191], [1.670915, 4.525632, 16.468852], [4.536422, 4.040327, 8.570369], [4.545691, 4.029861, 16.916042], [0.307517, 0.062466, 2.078692], [0.322056, 0.040211, 10.428475], [0.307064, 0.055003, 18.773869], [2.545185, 2.784587, 2.093014], [2.536444, 2.898711, 10.428475], [2.54921, 2.798493, 18.772966], [1.189568, 1.667057, 4.417888], [1.180578, 1.676673, 12.741759], [1.227471, 1.631691, 21.15454], [4.037253, 1.177241, 3.958306], [4.039078, 1.181827, 12.286581], [4.026779, 1.164772, 20.679056], [1.668965, 4.523601, 4.389348], [1.677922, 4.535173, 12.741759], [1.679705, 4.531186, 21.097405], [4.545405, 4.030565, 3.94228], [4.536422, 4.040327, 12.286581], [4.549465, 4.025967, 20.612818], [5.391801, 5.671975, 6.25626], [5.394944, 5.676789, 14.599865], [3.182745, 2.808517, 6.259417], [3.180556, 2.818289, 14.599865], [3.20735, 2.818929, 22.933469], [-0.004011, 0.004387, -0.022431], [0.0, 0.0, 8.34278], [0.002728, 0.005333, 16.688631], [2.8585, 2.8585, 8.34278], [2.856758, 2.867992, 16.686144], [0.003814, 0.004705, 4.168605], [0.0, 0.0, 12.51417], [-0.002009, 0.003378, 20.870928], [2.858771, 2.870394, 4.17605], [2.8585, 2.8585, 12.51417], [2.855727, 2.884076, 20.859891], [2.854958, 5.757666, 2.065253], [2.851196, 5.631282, 10.428475], [2.856899, 5.747175, 18.794214], [0.002626, 2.804591, 2.107203], [0.007304, 2.772782, 10.428475], [-0.004292, 2.812422, 18.755198], [2.869802, 0.103057, 6.254328], [2.865804, 0.085718, 14.599865], [5.712144, 2.950283, 6.260072], [5.709696, 2.944218, 14.599865], [5.699299, 2.970599, 22.922283], [1.18471, 1.675352, 24.722268], [1.182448, 1.677516, 33.096839], [1.183357, 1.676752, 41.477437], [3.992837, 1.136023, 25.242748], [3.994115, 1.138475, 33.632854], [3.993979, 1.138736, 42.013872], [4.011718, 1.13867, 0.170496], [1.725126, 4.580256, 24.822888], [1.722885, 4.578525, 33.204908], [1.722603, 4.578841, 41.584901], [4.539057, 4.035401, 25.344415], [4.534552, 4.039484, 33.740923], [4.535158, 4.03918, 42.120226], [4.580434, 4.006484, 0.235267], [0.344162, 0.089106, 27.130037], [0.349209, 0.092609, 35.514128], [0.34644, 0.087231, 43.894395], [2.501324, 2.898862, 27.129115], [2.497276, 2.896674, 35.514128], [2.499775, 2.899258, 43.893051], [1.181938, 1.678063, 29.545823], [1.182448, 1.677516, 37.931418], [1.189748, 1.671294, 46.301865], [3.992778, 1.137759, 29.012837], [3.994115, 1.138475, 37.395403], [3.996296, 1.138928, 45.776184], [1.722915, 4.579389, 29.438715], [1.722885, 4.578525, 37.823348], [1.723969, 4.579008, 46.201239], [4.53547, 4.038695, 28.905608], [4.534552, 4.039484, 37.287333], [4.537028, 4.038823, 45.672988], [5.378669, 5.628271, 22.935675], [5.368973, 5.625329, 31.322432], [5.367791, 5.624391, 39.704623], [5.377231, 5.627823, 48.09079], [3.218351, 2.820672, 31.3222], [3.219724, 2.820326, 39.704623], [3.215678, 2.813903, 48.081693], [0.002059, 0.001156, 25.037015], [0.0, 0.0, 33.418881], [-0.000447, 0.00109, 41.799133], [2.856253, 2.858075, 25.032216], [2.8585, 2.8585, 33.418881], [2.858199, 2.859268, 41.798732], [2.856684, 2.887869, -0.009327], [-0.000927, 0.000484, 29.22718], [0.0, 0.0, 37.609375], [0.002053, 0.002346, 45.986753], [2.858801, 2.858973, 29.22584], [2.8585, 2.8585, 37.609375], [2.855297, 2.858995, 45.986266], [2.886005, 5.569836, 27.129381], [2.886946, 5.568231, 35.514128], [2.886003, 5.570425, 43.894748], [0.009305, 2.75567, 27.126447], [0.008676, 2.751344, 35.514128], [0.005386, 2.75777, 43.897133], [2.827207, 0.154846, 22.944794], [2.829454, 0.148425, 31.322226], [2.830054, 0.148769, 39.704623], [2.825512, 0.162228, 48.072549], [5.708758, 2.964333, 31.321775], [5.708324, 2.965656, 39.704623], [5.697041, 2.97478, 48.100201]]}}, "run_times": ["r²SCAN relaxation of a strained layer in the DFT code, 4 runs (20 atoms): 83 to 103 s each on 16 vCPUs (Intel Xeon).", "r²SCAN bands and permittivity of a strained layer in the DFT code, 2 runs (20 atoms): 95 to 162 s each on 16 vCPUs (Intel Xeon).", "r²SCAN, HSE06, dielectric-dependent hybrid and spin–orbit levels of a strained layer in the DFT code, 2 runs (20 atoms): 130 to 315 s each on 16 vCPUs (AMD EPYC, Intel Xeon).", "r²SCAN relaxation of the superlattice (120 atoms): 262 s on 16 vCPUs (AMD EPYC)."]}